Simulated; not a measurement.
{"formula": "AgZn8Ga2", "space_group": "C2/m", "property": "relaxed structure and formation energy", "method": {"name": "r²SCAN", "program": "dft", "known_error": "On alloys and other crystals with few anions or none in our tests, it missed measured formation enthalpies by 0.05 eV per atom and volumes by 1.5% on average. Its competing phases and elements may have used any of our builds. Put on one zero, their energies agreed within 0.13 meV per atom in nine of ten, but about one magnetic run in fifty ended in another state."}, "notes": ["A learned potential took the relaxation's first steps, and DFT finished it. No distortion of lower symmetry was looked for, except any that an order of spins or orbitals brings, so the crystal may be unstable against one.", "The hull is built from a list of measured and predicted phases of these elements, in the same method. Most of those were relaxed by a learned potential and then loosely by DFT, which in a few left the potential's cell as it was.", "In our tests the cohesive energies of 22 transition metals missed by 0.4 eV per atom on average, and a compound carries its elements' errors in proportion.", "The states at the Fermi level are averaged over about 0.1 eV.", "A label such as Zn1 counts that element's sites, in the structure's order.", "The formation energy is relative to fcc Ag, hcp Zn and α-Ga.", "Our list of phases has no other structure of this formula, so none was compared."], "structure": {"cell": {"a": 13.314, "b": 3.812, "c": 6.723, "beta": 98.87}, "sites": [["Ag", "2a", 0, 0, 0], ["Zn", "4i", 0.0854, 0, 0.4323], ["Zn", "4i", 0.1838, 0, 0.9027], ["Zn", "4i", 0.3666, 0, 0.8355], ["Zn", "4i", 0.4535, 0, 0.2873], ["Ga", "4i", 0.269, 0, 0.3582]], "relaxed_in": "r²SCAN", "before_relaxation": {"source": "a calculated one from the Alexandria database", "space_group": "C2/m", "cell": {"a": 14.042, "b": 3.872, "c": 6.602, "beta": 101.8}, "sites": [["Ag", "2a", 0, 0, 0], ["Zn", "4i", 0.0876, 0, 0.4413], ["Zn", "4i", 0.1822, 0, 0.9048], ["Zn", "4i", 0.3637, 0, 0.832], ["Zn", "4i", 0.4564, 0, 0.2849], ["Ga", "4i", 0.2735, 0, 0.3621]]}}, "values": {"formation_energy_eV_per_atom": 0.045, "energy_above_hull_meV_per_atom": 63, "cohesive_energy_eV_per_atom": 1.8, "band_gap_eV": 0.0, "states_at_fermi_level_per_eV_per_atom": 0.25, "unenhanced_sommerfeld_coefficient_mJ_per_K2_per_mol_of_atoms": 0.59, "density_g_per_cm3": 7.59, "volume_Å3_per_atom": 15.32, "magnetic_order": "none", "dimensions_of_bonding": 3, "is_polar": false, "nearest_neighbours_Å": {"Zn–Zn": 2.54, "Zn–Ga": 2.57, "Ag–Zn": 2.63}, "neighbours": {"Ag": "12 Zn at 2.63 to 2.95 Å [cuboctahedron]", "Zn1": "3 Ga (1 at 2.57 and 2 at 2.92 Å), 8 Zn (7 at 2.58 to 2.78 and 1 at 3.23 Å) and 1 Ag at 2.95 Å [cuboctahedron]", "Zn2": "8 Zn (7 at 2.54 to 2.81 and 1 at 3.23 Å), 1 Ag at 2.63 Å and 3 Ga (2 at 2.73 and 1 at 3.10 Å) [cuboctahedron]", "Zn3": "7 Zn at 2.54 to 3.08 Å, 2 Ag at 2.72 Å and 3 Ga (2 at 2.80 and 1 at 3.27 Å) [cuboctahedron]", "Zn4": "1 Ga at 2.57 Å, 9 Zn at 2.65 to 3.08 Å and 2 Ag at 2.85 Å [cuboctahedron]", "Ga": "10 Zn at 2.57 to 3.27 Å and 2 Ga at 2.80 Å [distorted cuboctahedron]"}, "shortest_distances_of_other_pairs_Å": {"Ag–Ag": 3.81, "Ag–Ga": 4.0}, "lowest_mixture_of_other_formulas": [{"formula": "AgZn5", "space_group": "P-62m", "share_of_atoms": 0.545, "formation_energy_eV_per_atom": -0.032, "structure_is_from": "OQMD"}, {"formula": "Zn", "share_of_atoms": 0.273}, {"formula": "Ga", "share_of_atoms": 0.182}], "energy_above_that_mixture_meV_per_atom": 63}, "notes_on_the_results": {"notes": ["No lower state came from starting with parallel spins."]}, "run_times": {"relaxation_and_ground_state": ["The learned potential PET-MAD, first guess at the structure, which DFT may not use (11 atoms): 16 s on 4 vCPUs (AMD EPYC).", "r²SCAN single point, 2 runs (11 atoms): 15 s (200 k-points, light settings) and 18 s (72 k-points, spin-polarised) on 4 vCPUs (AMD EPYC).", "r²SCAN single point, 3 runs (11 atoms): from 8 s (200 k-points, spin-polarised, light settings) to 12 s (540 k-points) on 16 vCPUs (AMD EPYC), summing to 29 s.", "r²SCAN relaxation, 3 runs (11 atoms): from 15 s (240 k-points, 7 steps) to 29 s (540 k-points, 8 steps) on 16 vCPUs (AMD EPYC), summing to 68 s.", "r²SCAN single point with band energies (11 atoms, 270 k-points, bands at 366 k-points): 18 s on 16 vCPUs (AMD EPYC).", "Together these used 34 vCPU-minutes."]}}